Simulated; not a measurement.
{"formula": "Sr3C3Te", "space_group": "P-6m2", "property": "Bader charges", "method": {"name": "r²SCAN, with Bader's analysis of the density", "program": "our DFT code", "known_error": "In our tests on over 100 crystals, our DFT code's and VASP's mean charges of an element differed by 0.01 e in the median, and by about 0.3 e at most, in perchlorates, where our DFT code's match a calculation with all the electrons."}, "notes": ["Sites are numbered by element in the order of the structure's list, and are given only where an element's atoms differ by 0.05 e or more.", "A Bader charge is not an oxidation state: in a salt it's usually smaller, and in an alloy it also counts how the atoms share the space.", "Our own script averages the atoms' charges, and gives any maximum of the density on a bond between two like atoms of a non-metal or metalloid to those atoms.", "The values leave out spin–orbit coupling.", "The remaining notes are on the crystal's structure and ground state.", "The gap in r²SCAN is typically 20 to 30% too narrow, by our tests.", "With spin–orbit coupling a gap in r²SCAN is usually too narrow, so it needn't be nearer the real one than the gap without."], "structure": {"cell": {"a": 4.425, "c": 10.023}, "sites": [["Sr", "1a", 0, 0, 0], ["Sr", "2h", "1/3", "2/3", 0.2923], ["C", "1e", "2/3", "1/3", 0], ["C", "2i", "2/3", "1/3", 0.1332], ["Te", "1b", 0, 0, 0.5]], "relaxed_in": "r²SCAN", "starting_structure": "a calculated one from the Open Quantum Materials Database"}, "values": {"mean_charges_e": {"Sr": 1.47, "C": -0.98, "Te": -1.45}, "charges_of_unlike_sites_e": {"Sr1": 1.43, "Sr2": 1.48, "C1": -1.19, "C2": -0.87}, "mean_basin_volumes_Å3": {"Sr": 20.2, "C": 19.5, "Te": 50.6}}, "ground_state": {"method": "r²SCAN", "program": "our DFT code", "energy_above_hull_meV_per_atom": 87, "magnetic_order": "none"}, "run_times": {"this_property": ["Our DFT code, r²SCAN single point with Bader charges (7 atoms, 324 k-points): 14 s on 4 vCPUs (AMD EPYC)."]}}